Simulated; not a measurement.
{"formula": "C14H10N6S4Zn", "space_group": "P2_12_12", "property": "point defect", "of": {"defect": "C vacancy", "site": ["C", "4c", 0.1022, 0.2967, 0.1247]}, "method": {"name": "DD-RSH-CAM supercell at one k-point, with the atoms held where r²SCAN+rVV10 left them after a search in PBEsol, and corrected for its size", "program": "VASP 6.6.1, with our DFT code for the band gap and the permittivities, and pydefect 0.10.1 for the correction"}, "caution": "Some of these results are doubtful; see the notes after them.", "structure": {"cell": {"a": 12.85, "b": 12.652, "c": 5.391}, "sites": [["Zn", "2a", 0, 0, 0.1842], ["C", "4c", 0.0343, 0.3807, 0.132], ["C", "4c", 0.0365, 0.4551, 0.9413], ["C", "4c", 0.0817, 0.8233, 0.8363], ["C", "4c", 0.1022, 0.2967, 0.1247], ["C", "4c", 0.109, 0.4448, 0.7505], ["C", "4c", 0.17, 0.0547, 0.5684], ["C", "4c", 0.1766, 0.3604, 0.7536], ["N", "4c", 0.047, 0.8834, 0.9802], ["N", "4c", 0.1107, 0.0511, 0.4029], ["N", "4c", 0.1705, 0.2893, 0.9375], ["H", "4c", 0.0225, 0.6151, 0.2801], ["H", "4c", 0.1033, 0.2334, 0.2596], ["H", "4c", 0.1153, 0.5029, 0.6039], ["H", "4c", 0.217, 0.2228, 0.9279], ["H", "4c", 0.2362, 0.3465, 0.6144], ["S", "4c", 0.1294, 0.7381, 0.6433], ["S", "4c", 0.2468, 0.5581, 0.206]], "relaxed_in": "r²SCAN+rVV10", "starting_structure": "a measured one from the Crystallography Open Database"}, "values": {"stable_charges": null, "transition_levels": null}, "ground_state": {"method": "r²SCAN+rVV10", "program": "our DFT code", "energy_above_hull_meV_per_atom": 227, "magnetic_order": "none"}, "notes_on_the_results": {"notes": ["Charges from +2 to −2 were calculated, in a supercell of 140 atoms whose images lie 10.8 Å apart. There, at one mean-value k-point, away from Γ, VASP relaxed 15 defect structures with PBEsol, and then, with r²SCAN+rVV10, the best at each charge that the defect held. A relaxation stops, often at its first step in the second functional, once it is predicted to gain under 4 meV more in the first or 8 meV in the second, and that gain is counted. One that runs out of steps may have up to 50 meV left. The size correction (after Kumagai and Oba) uses a static permittivity of 5.1 to 5.4 by axis. Of three sites it is on the one that is lowest at a charge of 0, by 0.74 and 1.83 eV in PBEsol. Its other charges were started only there, and on another site its levels may differ. Of the seven sites that C has, only three were calculated.", "VASP then ran DD-RSH-CAM on five of the defect's structures and on the perfect cell, with the atoms held. Those are the states that were stable in r²SCAN or might become so, and the hybrid hasn't tested any other charge. The valence-band top is the perfect cell's highest level, moved by r²SCAN's step from its k-point to the true top, and the gap of 4.2 eV is DD-RSH-CAM's by our DFT code. DD-RSH-CAM's share of exact exchange falls from 100% at short range to 32% at long range, which is the inverse of the crystal's electronic permittivity, and is half way between at 0.4 Å.", "Its levels in DD-RSH-CAM aren't settled, since not every run finished soundly.", "Counting from the valence-band top, the study from r²SCAN+rVV10's energies, in HSE06's gap of 2.6 eV, has (+1/0) at 0.48 eV. That puts (+1/0) 2.15 eV below HSE06's conduction-band bottom.", "These further numbers aren't settled. By DD-RSH-CAM's own states, at +2, +1, 0 and −1, (+1/0) lies 1.28 eV above the valence-band top, and (0/−1) lies 0.89 eV below the conduction-band bottom.", "The remaining notes are on the crystal's structure and ground state.", "In our tests on crystals of molecules, so narrow a gap in r²SCAN+rVV10 was typically 25 to 40% narrower than HSE06's, which may itself be too narrow."], "on_the_method": {"known_error": "This sort of defect wasn't checked systematically, but donors' levels deeper than 0.1 eV were 0.4 eV from measured ones on average, and anion vacancies' 0.2 eV."}}, "run_times": {"this_property": ["Our DFT code, r²SCAN DFPT permittivity and Born charges with their ground state (70 atoms, 24 k-points, further k-points of its own for the field's response): 94 s on 16 vCPUs (Intel Xeon).", "Our DFT code, RPA@r²SCAN dielectric matrix at one q-point with its ground state (70 atoms, 2 k-points, 3,656 empty bands, 100 eV screening cutoff): 12 min on 16 vCPUs (Intel Xeon).", "Our DFT code, DD-RSH-CAM single point (70 atoms, 8 k-points): 4.0 min on 32 vCPUs (Intel Xeon).", "Our DFT code, DD-RSH-CAM's screened stand-in single point with band energies (70 atoms, 8 k-points, bands at 1 k-point): 5.9 min on 32 vCPUs (Intel Xeon).", "Our DFT code, r²SCAN single point, 2 runs (70 atoms): 8 s (12 k-points) and 15 s (40 k-points) on 16 vCPUs (AMD EPYC).", "Our DFT code, r²SCAN single point with band energies, 3 runs (70 atoms): from 13 s (12 k-points, bands at 17 k-points) to 38 s (12 k-points, bands at 52 k-points) on 16 vCPUs (AMD EPYC), summing to 68 s.", "Our DFT code, HSE06 single point with band energies (70 atoms, 8 k-points, bands at 1 k-point): 3.1 min on 32 vCPUs (Intel Xeon).", "Our DFT code, r²SCAN DFPT Γ-point phonons, permittivity and Born charges with their ground state (70 atoms, 24 k-points, further k-points of its own for the field's response): 5.0 min on 16 vCPUs (AMD EPYC).", "pydefect, finite-size charge corrections, 18 runs: 2 to 4 s each on 4 vCPUs, summing to 44 s.", "Its runs, timed or not, include those on the perfect crystal, and the semilocal search for the defect's structures."]}}